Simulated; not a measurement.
{"formula": "CsNaVCl6", "space_group": "C2", "property": "refractive index and optical absorption", "method": {"name": "r²SCAN+U+rVV10 by independent particles, moved to HSE06's gap, without excitons, local fields, phonons or spin–orbit coupling", "program": "dft", "known_error": "We have no test on magnets, and in our tests on 54 other crystals with direct gaps over 1.2 eV, it missed the refractive index measured below the gap by 3% on average."}, "notes": ["HSE06 can hold up moments and open a false gap in a compound that is really a metal, as many with one d electron or a mixed valence are.", "The onsets share the error of HSE06's gap. In our tests on 44 magnetic insulators of 3d metals, HSE06 missed the measured gap, mostly an edge of absorption, by 0.7 eV on average, and was usually too wide.", "Coordinates of k are in the reciprocal axes of the conventional cell.", "The remaining notes are on the crystal's structure and ground state.", "The crystal's structure is within 0.1 Å of space group P312.", "In our tests on five chlorides and bromides, the gap in r²SCAN with a U was up to 1.5 eV too narrow.", "r²SCAN+U+rVV10 can choose the wrong magnetic order, or give one to a crystal that really has none.", "A U can give moments to a compound with one d electron that really has none, as it does the metal SrVO₃, and VO₂, whose ions really pair.", "With a U, an order of the d orbitals can distort a crystal far more than it really does."], "caution": "Some of these results are doubtful; see the notes after them.", "values": {"refractive_index_at_long_wavelengths": 1.75, "electronic_permittivity": 3.05, "refractive_index_at_589_nm": 1.83, "refractive_index_at_589_nm_by_polarisation": {"at 30° from c": 1.8, "at 30° from a": 1.83, "along b": 1.86}, "birefringence_at_long_wavelengths": 0.034, "birefringence_at_589_nm": 0.06, "abbe_number": null, "onset_of_direct_absorption_at_1_per_μm_eV": 2.58, "onset_above_band_gap_eV": 0.12, "onset_of_direct_absorption_at_10_per_μm_eV": 3.31, "direct_absorption_at_589_nm_per_μm": 0, "efficiency_of_an_ideal_solar_cell_0.5_μm_thick_by_direct_absorption_percent": 7.7}, "structure": {"cell": {"a": 6.696, "b": 11.586, "c": 7.434, "beta": 90.1}, "sites": [["Cs", "2a", 0, 0, 0], ["Na", "2b", 0, 0.6679, 0.5], ["V", "2b", 0, 0.3337, 0.5], ["Cl", "4c", 0.1318, 0.4777, 0.6826], ["Cl", "4c", 0.1477, 0.1979, 0.6833], ["Cl", "4c", 0.2154, 0.8301, 0.681]], "relaxed_in": "r²SCAN+U+rVV10 (U = 1 eV on V)", "starting_structure": "a calculated one from the Alexandria database"}, "ground_state": {"method": "r²SCAN+U+rVV10", "program": "dft", "energy_above_hull_meV_per_atom": 76, "magnetic_order": "ferromagnetic", "kind_of_order_is_decided_in_this_method": false}, "notes_on_the_results": {"notes": ["Every transition is moved up by 1.36 eV, which makes the least direct gap 2.46 eV, as in HSE06. That is also its band gap.", "The transition across r²SCAN+U+rVV10's least direct gap, at the zone-boundary point k = (0, 1, 0), is forbidden or nearly so: its Kane energy 2|p|²/m is under 0.01 eV. No transition at that point up to 3.0 eV higher has a mean Kane energy of 1 eV.", "Some polarisation reaches 1 per μm at 2.55 eV, but from 2.78 to 3.02 eV none does, and only at 3.05 eV do they all. The first polarisation lies along a and the last at 13° from c, 75° apart. In between, the strongest absorption falls back to 0.00 per μm, at 2.92 eV.", "Up to 9 eV, the mean ε₂, smoothed by 0.1 eV, has 7 peaks, of which the lowest in energy and the most prominent are 0.28 at 2.7 eV, 2.4 at 3.8 eV, 2.7 at 5.8 eV and 2.9 at 7.5 eV.", "The mean index rises by 0.1360 from 656 to 486 nm, for an Abbe number of 6.1, which doesn't count, since the crystal absorbs at or near those wavelengths.", "Sunlight (AM1.5G) offers 6.7 mA/cm² above the band gap of 2.46 eV, of which a film 500 nm thick on a mirror, with no reflection at its front, absorbs 3.9. With only the radiative loss of a perfect absorber with that gap, a film's efficiency would be 7.7%. That is as uncertain as the absorption near the edge.", "The shift exceeds the gap that it corrects, so the strength of the absorption near the edge is uncertain. Where that absorption is strong, the index is uncertain too, even at long wavelengths. In a magnet one shift for all transitions is crude, and those within an ion's own shell, which colour many such crystals, are missing.", "A weaker band lies below the main absorption, and the onset at 1 per μm may be either's.", "The remaining notes are on the crystal's structure and ground state.", "The crystal's relaxation began in space group P312 with 9 atoms in the primitive cell, and didn't keep that symmetry.", "The magnetic order is undecided, since the lowest states are too close to rank with confidence."]}, "run_times": {"this_property": ["HSE06 single point with band energies (9 atoms, 3×3×3 k-mesh, bands at 5 k-points, spin-polarised): 34 s on 16 vCPUs (Intel Xeon).", "r²SCAN+U+rVV10 single point with independent-particle optics (9 atoms, 192 k-points, 96-point k-mesh for the optics, 93 bands, k·p interpolation between the k-points, spin-polarised): 74 s on 16 vCPUs (Intel Xeon).", "r²SCAN+U+rVV10 single point with independent-particle optics (9 atoms, 192 k-points, 1 k-point for the optics, 21 empty bands, spin-polarised): 75 s on 16 vCPUs (Intel Xeon).", "Together these used 49 vCPU-minutes."]}}